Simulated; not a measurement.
{"formula": "Y3Bi5O12", "space_group": "I-43m", "property": "piezoelectric response", "method": {"name": "r²SCAN, from the Berry phases and stresses of strained cells, the Born charges and the vibrations at Γ, at 0 K", "program": "dft", "known_error": "In our tests of r²SCAN on three crystals like wurtzite, d₃₃ was 2 to 20% from the measured one, and a soft crystal's coefficients, or those whose electrons' and atoms' parts largely cancel, can be much further off."}, "notes": ["The coefficients are the independent ones of one domain, in Voigt's notation, with x along a and y in the plane of a and b. e is for a held strain, and d for a free crystal. Both change sign in the inverted crystal.", "The values leave out spin–orbit coupling.", "The remaining notes are on the crystal's structure and ground state.", "With spin–orbit coupling a gap in r²SCAN is usually too narrow, so it needn't be nearer the real one than the gap without."], "caution": "The crystal's structure or ground state is in some doubt; see the notes after the results.", "values": {"largest_longitudinal_e_C_per_m2": 0.27, "largest_longitudinal_d_pC_per_N": 3.7, "largest_shear_d_pC_per_N": 6.3, "size_of_hydrostatic_d_pC_per_N": 0.0, "largest_longitudinal_g_mV_m_per_N": 22.5, "largest_thickness_coupling_k2_percent": 0.4, "largest_shear_thickness_coupling_k2_percent": 0.9, "largest_clamped_film_e31f_C_per_m2": 0.28, "largest_harvesting_figure_GPa": 0.49, "e_C_per_m2": {"e14": 0.23}, "d_pC_per_N": {"d14": 6.3}, "elastic_constants_GPa": {"C11": 140, "C12": 34.9, "C44": 36.4}}, "structure": {"cell": {"a": 10.988}, "sites": [["Y", "12d", 0.25, 0.5, 0], ["Bi", "8c", 0.2387, 0.2387, 0.2387], ["Bi", "12e", 0.282, 0, 0], ["O", "24g", 0.1052, 0.1052, 0.3976], ["O", "24g", 0.1379, 0.1379, 0.6541]], "relaxed_in": "r²SCAN", "starting_structure": "a guess, made by putting other elements into another crystal's structure, and relaxing or resizing it with learned potentials"}, "ground_state": {"method": "r²SCAN", "program": "dft", "energy_above_hull_meV_per_atom": 0, "magnetic_order": "none"}, "notes_on_the_results": {"notes": ["The longitudinal e is largest in size along [111], at +0.27 C/m². Of that, −0.06 comes from the electrons with the atoms held, and +0.33 from the atoms' shifts, to which the vibration at 223 cm⁻¹ (82% O and 14% Bi, by kinetic energy) gives +0.25.", "A plate's most nearly longitudinal thickness vibration has a coupling k² of up to 0.4%, with the plate's normal along [111]. Along it, the static permittivity with the cell held is 18.2, and the stiffness against stretching is 118 GPa. A shear thickness vibration's k² is up to 0.9%, with the normal along [110]. Its motion is along (x, y, z) = (0.00, 0.00, 1.00), with an e of 0.23 C/m² in size and a stiffness at zero field of 36.4 GPa. The static permittivity along that normal is 18.2.", "In a film that its substrate holds in the plane, the transverse coefficient e₃₁,f, which is the charge on its faces for a stretch in the plane, is up to 0.28 C/m² in size, with the film's normal along (x, y, z) = (0.40, 0.40, 0.83). With that normal, e₃₁,f is −0.28 C/m² for a stretch along (x, y, z) = (0.71, −0.71, 0.00), against −0.07 for one across that. Of the −0.28, +0.06 comes from the electrons with the atoms held, and −0.34 from the atoms' shifts, to which the vibration at 223 cm⁻¹ (82% O and 14% Bi, by kinetic energy) gives −0.26. The harvesting figure e₃₁,f²/ε is up to 0.49 GPa, with the normal along (x, y, z) = (0.40, 0.40, 0.83), where the film's relative permittivity is 18.3.", "In size, the largest longitudinal d is 3.7 pC/N, along [111]. The largest voltage coefficient g of a plate with electrodes on its faces, which is d over the free crystal's permittivity, both along its normal, is 22.5 mV m/N, along [111]. The largest shear coefficient of any cut is 6.3 pC/N in size, with the field along [001], and the shear in the plane normal to the field. The crystal isn't polar, so an equal pressure on all sides gives no polarisation.", "The remaining notes are on the crystal's structure and ground state.", "The ground state's band edges weren't searched for again with spin–orbit coupling, so its gap with that may be too wide.", "Without spin–orbit coupling, a wide gap in r²SCAN of an oxide of Bi is typically within about 10% of the measured edge of absorption."]}, "run_times": {"this_property": ["r²SCAN DFPT Γ-point phonons, permittivity and Born charges with their ground state (40 atoms, 3×3×3 k-mesh, further k-points of its own for the field's response): 2.3 min on 16 vCPUs (AMD EPYC).", "r²SCAN single point with Berry-phase polarisation, 3 runs (40 atoms, 3×3×3 k-mesh): 23 to 45 s each on 4 vCPUs (AMD EPYC), summing to 1.8 min.", "Together these used 44 vCPU-minutes."]}}